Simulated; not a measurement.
{"formula": "Sr5In5Sn", "space_group": "P-6m2", "property": "electric field gradients and quadrupole couplings", "method": {"name": "r²SCAN", "program": "dft", "known_error": "In our tests on 74 crystals, 83 quadrupole couplings of various elements lay typically 10% from the measured ones, and within 25% four times in five, though small ones can be far off."}, "notes": ["The gradients are for atoms at rest. Vzz is the tensor's principal value of largest size. A coupling is the size of eQVzz/h, for the isotope's tabulated quadrupole moment Q (Stone, IAEA, INDC(NDS)-0833, 2021). A site's number counts its element's sites in the structure's order.", "Spin–orbit coupling is left out, which can move the gradients at and beside In and Sn. In our tests it moved some heavy elements' by next to nothing, and Bi's in Bi₂Se₃ by over half."], "caution": "Some of these results are doubtful; see the notes after them.", "values": {"sites": {"Sr1": {"Vzz_1e21_V_per_m2": -4.3, "asymmetry": 0.0, "isotope": "87Sr", "quadrupole_coupling_size_MHz": 31.7, "highest_NQR_line_MHz": 5.29}, "Sr2": {"Vzz_1e21_V_per_m2": -0.8, "asymmetry": 0.0, "isotope": "87Sr", "quadrupole_coupling_size_MHz": 5.89, "highest_NQR_line_MHz": 0.982}, "Sr3": {"Vzz_1e21_V_per_m2": 0.51, "asymmetry": 0.0, "isotope": "87Sr", "quadrupole_coupling_size_MHz": 3.8, "highest_NQR_line_MHz": 0.633}, "In1": {"Vzz_1e21_V_per_m2": -2.06, "asymmetry": 0.0, "Vzz_axis": "along c (towards a neighbouring Sr)", "isotope": "115In", "quadrupole_coupling_size_MHz": 38.5, "highest_NQR_line_MHz": 6.42}, "In2": {"Vzz_1e21_V_per_m2": 5.05, "asymmetry": 0.41, "Vzz_axis": "at right angles to c", "isotope": "115In", "quadrupole_coupling_size_MHz": 94.3, "highest_NQR_line_MHz": 15.5}, "Sn": {"Vzz_1e21_V_per_m2": null}}}, "structure": {"cell": {"a": 6.077, "c": 11.267}, "sites": [["Sr", "1a", 0, 0, 0], ["Sr", "2h", "1/3", "2/3", 0.3213], ["Sr", "2i", "2/3", "1/3", 0.1889], ["In", "2g", 0, 0, 0.2883], ["In", "3k", 0.8276, 0.1724, 0.5], ["Sn", "1c", "1/3", "2/3", 0]], "relaxed_in": "r²SCAN", "starting_structure": "a guess, made by putting other elements into a structure that a learned potential had relaxed, and scaling its cell"}, "ground_state": {"method": "r²SCAN", "program": "dft", "energy_above_hull_meV_per_atom": 87, "magnetic_order": "none"}, "notes_on_the_results": {"notes": ["In 10²¹ V/m², Vzz comes out as −0.05 (asymmetry 0.00) at Sn. That isn't given as a value, since it changes much with the k-points.", "At In1, a coarser mesh of k-points changes the gradient by 7%.", "By Löwdin's projections, In1's p orbital along the axis of Vzz holds 0.76 electrons, and the two across it 0.78 each on average; In2's p orbital along the axis of Vzz holds 0.62 electrons, and the two across it 0.77 each on average. These counts move charge from anions to cations, so they compare only between sites with like neighbours, and to about 0.03 electron. In our tests an imbalance of under 0.2 electron followed the gradient poorly.", "At Sr1, Sr2 and Sr3, a coarser mesh of k-points may change the gradient by up to a quarter, or by 0.04 × 10²¹ V/m² where it is small."]}, "run_times": {"this_property": ["r²SCAN single point with electric field gradients (11 atoms, 726 k-points): 17 s on 16 vCPUs (AMD EPYC).", "r²SCAN single point with electric field gradients (11 atoms, 320 k-points): 31 s on 4 vCPUs (AMD EPYC).", "r²SCAN single point (11 atoms, 320 k-points): 41 s on 4 vCPUs (AMD EPYC).", "Together these used 9.3 vCPU-minutes."]}}